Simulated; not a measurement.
{"formula": "CrRhIr3", "space_group": "Cm", "property": "Bader charges", "method": {"name": "r²SCAN, with Bader's analysis of the density", "program": "our DFT code", "known_error": "In our tests on over 100 crystals, our DFT code's and VASP's mean charges of an element differed by 0.01 e in the median, and by about 0.3 e at most, in perchlorates, where our DFT code's match a calculation with all the electrons."}, "notes": ["Sites are numbered by element in the order of the structure's list, and are given only where an element's atoms differ by 0.05 e or more.", "A Bader charge is not an oxidation state: in a salt it's usually smaller, and in an alloy it also counts how the atoms share the space.", "Our own script averages the atoms' charges, and gives any maximum of the density on a bond between two like atoms of a non-metal or metalloid to those atoms.", "Electrons between the atoms, as in an electride, count as an atom's unless the density has a maximum there.", "The values leave out spin–orbit coupling.", "The remaining notes are on the crystal's structure and ground state.", "r²SCAN puts the magnetic metals Cr, Fe and Co too low in energy beside many of their compounds, so one that has been made can seem unstable, most of all where that element is among its competing phases.", "r²SCAN can give a metal moments that are too large, or that the real one lacks, and can choose the wrong order."], "values": {"mean_charges_e": {"Cr": 1.02, "Rh": -0.07, "Ir": -0.32}, "charges_of_unlike_sites_e": {"Rh1": -0.14, "Rh2": 0.0, "Ir1": -0.17, "Ir2": -0.17, "Ir3": -0.45, "Ir4": -0.22, "Ir5": -0.39, "Ir6": -0.5}, "mean_basin_volumes_Å3": {"Cr": 9.3, "Rh": 13.6, "Ir": 15.5}}, "structure": {"cell": {"a": 13.724, "b": 3.82, "c": 5.382, "beta": 100.99}, "sites": [["Cr", "2a", 0, 0, 0], ["Cr", "2a", 0.4006, 0, 0.6931], ["Rh", "2a", 0.5991, 0, 0.7985], ["Rh", "2a", 0.8006, 0, 0.3972], ["Ir", "2a", 0.1991, 0, 0.0969], ["Ir", "2a", 0.2029, 0, 0.5984], ["Ir", "2a", 0.4028, 0, 0.193], ["Ir", "2a", 0.6, 0, 0.2946], ["Ir", "2a", 0.8034, 0, 0.895], ["Ir", "2a", 1.0005, 0, 0.4994]], "relaxed_in": "r²SCAN", "starting_structure": "a calculated one from the Alexandria database"}, "ground_state": {"method": "r²SCAN", "program": "our DFT code", "energy_above_hull_meV_per_atom": 66, "magnetic_order": "ferrimagnetic"}, "run_times": {"this_property": ["Our DFT code, r²SCAN single point with Bader charges (10 atoms, 756 k-points, spin-polarised): 73 s on 16 vCPUs (AMD EPYC)."]}}